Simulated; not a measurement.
{"formula": "C22H32Na2O16", "space_group": "P-1", "property": "spin–orbit splittings at the band edges", "method": {"name": "r²SCAN with spin–orbit coupling", "program": "dft", "known_error": "In our tests on 11 semiconductors with no atom heavier than tellurium, r²SCAN's split-off energies were typically 5% under the measured ones (in Carrier and Wei, arXiv:cond-mat/0403409), while its gaps are usually too narrow, and its spin splittings have had only one test against measurement (Sakano et al., arXiv:1205.3005)."}, "notes": ["The bands, and so the gap, were made self-consistent with spin–orbit coupling, with no atom moved.", "The crystal has an inversion, which with time reversal keeps every level twofold, so no band's spins are split.", "Coordinates of k are in the reciprocal axes of the conventional cell.", "The remaining notes are on the crystal's structure and ground state.", "The gap in r²SCAN+rVV10 is typically 20 to 30% too narrow, by our tests."], "structure": {"cell": {"a": 5.999, "b": 8.527, "c": 13.555, "alpha": 105.92, "beta": 100.03, "gamma": 91.2}, "sites": [["Na", "1a", 0, 0, 0], ["Na", "1d", 0.5, 0, 0], ["H", "2i", 0.0122, 0.6561, 0.3223], ["H", "2i", 0.0632, 0.437, 0.885], ["H", "2i", 0.1565, 0.7703, 0.8169], ["H", "2i", 0.1988, 0.7099, 0.9131], ["H", "2i", 0.2382, 0.5922, 0.0486], ["H", "2i", 0.2676, 0.8955, 0.7061], ["H", "2i", 0.2201, 0.3704, 0.5725], ["H", "2i", 0.3179, 0.1937, 0.7256], ["H", "2i", 0.2685, 0.305, 0.9767], ["H", "2i", 0.2709, 0.8608, 0.1429], ["H", "2i", 0.3172, 0.0543, 0.1883], ["H", "2i", 0.3023, 0.475, 0.8551], ["H", "2i", 0.3102, 0.2673, 0.0857], ["H", "2i", 0.3344, 0.6033, 0.1651], ["H", "2i", 0.3912, 0.8025, 0.3942], ["H", "2i", 0.4406, 0.1006, 0.4181], ["C", "2i", 0.0334, 0.787, 0.3332], ["C", "2i", 0.0891, 0.121, 0.3573], ["C", "2i", 0.1248, 0.9625, 0.6836], ["C", "2i", 0.1165, 0.2957, 0.3633], ["C", "2i", 0.1527, 0.1285, 0.6948], ["C", "2i", 0.2466, 0.8694, 0.3741], ["C", "2i", 0.2744, 0.0363, 0.3873], ["C", "2i", 0.322, 0.3955, 0.4326], ["C", "2i", 0.3433, 0.4256, 0.5401], ["C", "2i", 0.4664, 0.4306, 0.276], ["C", "2i", 0.481, 0.469, 0.3919], ["O", "2i", 0.0294, 0.6375, 0.6827], ["O", "2i", 0.1957, 0.8108, 0.8927], ["O", "2i", 0.2204, 0.4839, 0.9134], ["O", "2i", 0.2146, 0.6423, 0.1197], ["O", "2i", 0.2661, 0.2176, 0.0097], ["O", "2i", 0.2989, 0.9629, 0.126], ["O", "2i", 0.3759, 0.2939, 0.2209], ["O", "2i", 0.4556, 0.4588, 0.7576]], "relaxed_in": "r²SCAN+rVV10", "starting_structure": "a measured one from the Crystallography Open Database"}, "values": {"r²SCAN_gap_without_the_coupling_eV": 3.18, "r²SCAN_gap_with_the_coupling_eV": 3.18, "valence_top_at": "near k = (0, 0, 0.33)", "conduction_bottom_at": "near k = (−0.5, 0.25, 0.33)", "valence_spin_splitting_meV": 0, "valence_spin_splitting_coefficient_α_eV_Å": 0, "conduction_spin_splitting_meV": 0, "conduction_spin_splitting_coefficient_α_eV_Å": 0}, "ground_state": {"method": "r²SCAN+rVV10", "program": "dft", "energy_above_hull_meV_per_atom": 117, "magnetic_order": "none"}, "notes_on_the_results": {"notes": ["Without the coupling, neither edge is a threefold level that lies clear of the other bands, so no split-off energy is given.", "The remaining notes are on the crystal's structure and ground state.", "Its volume ends 7% smaller than in the measured structure from which it began. The calculation leaves out thermal and zero-point expansion."]}, "run_times": {"this_property": ["r²SCAN single point, 2 runs (72 atoms): 10 s (20 k-points) and 27 s (80 k-points) on 16 vCPUs (AMD EPYC).", "r²SCAN single point with band energies, 2 runs (72 atoms, 20 k-points): 21 s (bands at 44 k-points) and 33 s (bands at 81 k-points) on 16 vCPUs (AMD EPYC).", "r²SCAN+SOC single point with band energies (72 atoms, 20 k-points, with a search for the band edges over many further k-points): 49 s on 16 vCPUs (AMD EPYC).", "Together these used 37 vCPU-minutes."]}}